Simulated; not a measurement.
{"formula": "Rb2TaI8", "space_group": "C2/m", "property": "Bader charges", "method": {"name": "r²SCAN+rVV10, with Bader's analysis of the density", "program": "our DFT code", "known_error": "In our tests on over 100 crystals, our DFT code's and VASP's mean charges of an element differed by 0.01 e in the median, and by about 0.3 e at most, in perchlorates, where our DFT code's match a calculation with all the electrons."}, "notes": ["Sites are numbered by element in the order of the structure's list, and are given only where an element's atoms differ by 0.05 e or more.", "A Bader charge is not an oxidation state: in a salt it's usually smaller, and in an alloy it also counts how the atoms share the space.", "Our own script averages the atoms' charges, and gives any maximum of the density on a bond between two like atoms of a non-metal or metalloid to those atoms.", "Electrons between the atoms, as in an electride, count as an atom's unless the density has a maximum there.", "The values leave out spin–orbit coupling."], "caution": "The crystal's structure or ground state is in some doubt; see the notes after the results.", "values": {"mean_charges_e": {"Rb": 0.84, "Ta": 1.92, "I": -0.45}, "charges_of_unlike_sites_e": {"I1": -0.51, "I2": -0.38, "I3": -0.46}, "mean_basin_volumes_Å3": {"Rb": 30.1, "Ta": 14.4, "I": 50.0}}, "structure": {"cell": {"a": 14.889, "b": 11.598, "c": 6.579, "beta": 105.86}, "sites": [["Rb", "4i", 0.2852, 0, 0.9092], ["Ta", "2a", 0, 0, 0], ["I", "4i", 0.1632, 0, 0.331], ["I", "4i", 0.4913, 0, 0.7387], ["I", "8j", 0.0735, 0.1693, 0.8011]], "relaxed_in": "r²SCAN+rVV10", "starting_structure": "a calculated one from the Alexandria database"}, "ground_state": {"method": "r²SCAN+rVV10", "program": "our DFT code", "energy_above_hull_meV_per_atom": 120, "magnetic_order": "none"}, "notes_on_the_results": {"notes": ["The basins leave out 13% of the cell, where the density is under 0.001 electrons per bohr³.", "The remaining notes are on the crystal's structure and ground state.", "In our runs, under 1% of the halogen-rich crystals that began from a measured structure were metals without moments. So the real crystal may distort, split its valences or take moments, and have a gap, though HSE06 seldom opened one in such a metal's own structure."]}, "run_times": {"this_property": ["Our DFT code, r²SCAN+rVV10 single point with Bader charges (11 atoms, 196 k-points): 36 s on 16 vCPUs (Intel Xeon)."]}}